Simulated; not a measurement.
{"formula": "NpGeI6", "space_group": "C2/m", "property": "effective masses", "method": {"name": "r²SCAN+rVV10 without spin–orbit coupling or phonons, as the bare bands' conductivity masses, averaged over each edge's carriers at 300 K", "program": "The DFT code and BoltzTraP2 26.3.1", "known_error": "We have no test on magnets or on bands as narrow as its electrons', whose masses depend strongly on the functional, and whose real carriers often hop as small polarons."}, "notes": ["A carrier's mass is the harmonic mean over directions.", "The distance to the next band is the least at one k-point, among the states within 0.1 eV of the edge.", "The moments are held in their order, which a real crystal may have lost at 300 K. Another order, even of nearly the same energy, can halve or double a heavy mass.", "In reality an actinide's 5f bands are much changed by spin–orbit coupling and by correlation, which are left out, so the figures for any edge that is made of them are only a rough guide.", "The remaining notes are on the crystal's structure and ground state.", "A partly filled 5f shell has several states in r²SCAN, and a calculation can end in one that is up to 0.1 eV per atom above the lowest, with another gap and another ranking of the magnetic orders.", "The ground state's moments on neptunium are the spins alone, without the orbital moments that spin–orbit coupling brings. The real moments on neptunium, and their order, may be quite different, or they may vanish.", "r²SCAN puts the filled 5f levels of neptunium too high and the empty ones too low, so the real gap may be much wider than r²SCAN's, as it was by 1.5 to 2 eV in our tests of three dioxides.", "r²SCAN+rVV10 can choose the wrong magnetic order, or give one to a crystal that really has none."], "caution": "Some of these results are doubtful; see the notes after them.", "values": {"electron_mass_mₑ": 3.4, "electron_masses_by_direction_mₑ": {"at 12° from [10−1]": 1.5, "at 12° from [101]": 6.0, "along b": 31}, "electron_mass_within_layers_mₑ": 2.4, "electron_density_of_states_mass_mₑ": 4.2, "effective_density_of_conduction_states_at_300_K_per_cm3": 2.1e+20, "distance_to_the_next_conduction_band_of_its_spin_eV": 0.1, "hole_mass_mₑ": 0.86, "hole_masses_by_direction_mₑ": {"at 6° from [101]": 0.38, "at 6° from [10−1]": 2.0, "along b": 2.6}, "hole_mass_within_layers_mₑ": 0.64, "hole_density_of_states_mass_mₑ": 1.4, "effective_density_of_valence_states_at_300_K_per_cm3": 4.1e+19, "distance_to_the_next_valence_band_of_its_spin_eV": 0.26}, "structure": {"cell": {"a": 7.353, "b": 12.638, "c": 7.348, "beta": 108.21}, "sites": [["Np", "2a", 0, 0, 0], ["Ge", "2d", 0, 0.5, 0.5], ["I", "4i", 0.2504, 0, 0.7515], ["I", "8j", 0.2511, 0.164, 0.2523]], "relaxed_in": "r²SCAN+rVV10", "starting_structure": "a calculated one from the Alexandria database"}, "ground_state": {"method": "r²SCAN+rVV10", "program": "dft", "energy_above_hull_meV_per_atom": 81, "magnetic_order": "antiferromagnetic"}, "notes_on_the_results": {"notes": ["The gap of these bands, 0.76 eV, is well under HSE06's, 1.42, so their edges may be other states than the real ones, or have other shapes.", "The magnetic cell is twice as large as the crystal's primitive cell. That folds the bands, so the next band can be the same one, brought from another wavevector.", "The remaining notes are on the crystal's structure and ground state.", "The ground state's band edges weren't searched for again with spin–orbit coupling, so its gap with that may be too wide."]}, "run_times": {"this_property": ["r²SCAN+rVV10 single point with band energies, 6 runs (16 atoms, 75 k-points, spin-polarised): from 2.2 min (bands at 30 k-points) to 12 min (bands at 320 k-points) on 16 vCPUs (Intel Xeon), summing to 46 min.", "BoltzTraP2, band interpolation and Boltzmann transport (16 atoms, 16 bands, 618 irreducible k-points): 15 s on 4 vCPUs (AMD EPYC).", "Together these used 12 vCPU-hours."]}}